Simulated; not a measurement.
{"formula": "BaCuPuO5", "space_group": "C2/c", "property": "relaxed structure and formation energy", "method": {"name": "r²SCAN", "program": "dft", "known_error": "On compounds of Pa to Cm in our tests, with or without rVV10, it missed over 50 measured formation enthalpies by 0.07 to 0.08 eV per atom and 147 volumes by 2.2% on average."}, "notes": ["A learned potential took the relaxation's first steps, and DFT finished it. No distortion of lower symmetry was looked for, except any that an order of spins or orbitals brings, so the crystal may be unstable against one.", "The values with spin–orbit coupling rest on a further run, with no atom moved and the spins started along c. All the others leave it out. With Pa to Cm we haven't tested the coupling's effect on the formation energy against measurement, and it can differ much between functionals and between programs.", "The hull is built from a list of measured and predicted phases of these elements, in the same method. Most of those were relaxed by a learned potential and then loosely by DFT, which in a few left the potential's cell as it was.", "In our tests the cohesive energies of 22 transition metals missed by 0.4 eV per atom on average, and a compound carries its elements' errors in proportion.", "In our tests the cohesive energies of Th to Cm missed by up to 1 eV per atom.", "The density takes Pu's mass number as 244.", "A label such as O1 counts that element's sites, in the structure's order.", "The formation energy is relative to bcc Ba, fcc Cu, distorted δ-Pu (not its usual form, antiferromagnetic in r²SCAN, unlike the real metal) and O₂ molecules.", "Our list of phases has no other structure of this formula, so none was compared.", "A partly filled 5f shell has several states in r²SCAN, and a calculation can end in one that is up to 0.1 eV per atom above the lowest, with another gap and another ranking of the magnetic orders.", "The moments on plutonium are the spins alone, without the orbital moment, which opposes the spin and is usually as large or larger. The real moments on plutonium, and their order, may be quite different, or they may vanish.", "Plutonium has no stable isotope, so this crystal is radioactive.", "Without a U, r²SCAN can turn an insulating oxide or halide with moments into a metal.", "r²SCAN can give a metal moments that are too large, or that the real one lacks, and can choose the wrong order."], "caution": "Some of these results are doubtful; see the notes after them.", "values": {"formation_energy_eV_per_atom": -2.314, "energy_above_hull_meV_per_atom": 147, "cohesive_energy_eV_per_atom": 5.24, "band_gap_eV": 0.0, "states_at_fermi_level_per_eV_per_atom": 0.09, "unenhanced_sommerfeld_coefficient_mJ_per_K2_per_mol_of_atoms": 0.2, "density_g_per_cm3": 6.93, "volume_Å3_per_atom": 15.73, "magnetic_order": "ferrimagnetic", "kind_of_order_is_decided_in_this_method": true, "net_moment_μB_per_formula_unit": 1.0, "formation_energy_with_spin_orbit_eV_per_atom": -2.384, "band_gap_with_spin_orbit_eV": 0.0, "states_at_fermi_level_with_spin_orbit_per_eV_per_atom": 0.12, "dimensions_of_bonding": 3, "is_polar": false, "nearest_neighbours_Å": {"Cu–O": 1.98, "Pu–O": 2.0, "Ba–O": 2.6}, "neighbours": {"Ba": "9 O (7 at 2.60 to 2.90 and 2 at 3.62 Å) and 1 Cu at 3.42 Å [2 more O at 3.88 Å]", "Cu": "4 O (2 at 1.98 and 2 at 1.99 Å) [CuO₄ tetrahedron, angles 103 to 118°]", "Pu": "6 O (4 at 2.00 and 2 at 2.09 Å) [PuO₆ octahedron]", "O1": "2 Pu at 2.09 Å (144° apart) and 1 Ba at 2.60 Å", "O2": "1 Cu at 1.98 Å, 1 Pu at 2.00 Å and 2 Ba at 2.71 and 2.90 Å", "O3": "1 Cu at 1.99 Å, 1 Pu at 2.00 Å and 2 Ba at 2.68 and 3.62 Å"}, "shortest_distances_of_other_pairs_Å": {"Cu–Pu": 3.62, "Ba–Pu": 3.7, "Pu–Pu": 3.98}, "lowest_mixture_of_other_formulas": [{"formula": "BaPuO4", "space_group": "Pbcm", "share_of_atoms": 0.75, "formation_energy_eV_per_atom": -3.025, "structure_is_by_analogy": true}, {"formula": "CuO", "space_group": "C2/c", "share_of_atoms": 0.25, "formation_energy_eV_per_atom": -0.771, "structure_is_from": "the Materials Project"}], "energy_above_that_mixture_meV_per_atom": 147}, "structure": {"cell": {"a": 7.012, "b": 9.692, "c": 7.962, "beta": 111.57}, "sites": [["Ba", "4e", 0, 0.3347, 0.25], ["Cu", "4e", 0, 0.6876, 0.25], ["Pu", "4a", 0, 0, 0], ["O", "4e", 0, 0.0667, 0.25], ["O", "8f", 0.0869, 0.1916, 0.5903], ["O", "8f", 0.2073, 0.4404, 0.9153]], "relaxed_in": "r²SCAN", "before_relaxation": {"source": "a calculated one from the Alexandria database", "space_group": "C2/c", "cell": {"a": 7.245, "b": 9.778, "c": 8.056, "beta": 113.47}, "sites": [["Ba", "4e", 0, 0.3324, 0.25], ["Cu", "4e", 0, 0.6902, 0.25], ["Pu", "4a", 0, 0, 0], ["O", "4e", 0, 0.0635, 0.25], ["O", "8f", 0.0866, 0.193, 0.5893], ["O", "8f", 0.2121, 0.4412, 0.9075]]}}, "notes_on_the_results": {"notes": ["The states at the Fermi level are averaged over about 0.1 eV. Its bands overlap so little that this average may be what gives it most of them, so they and the Sommerfeld coefficient are only rough.", "Through its 9 O, Ba shares edges with 4 Ba, 3 Cu and 4 Pu, and corners with 2 Cu and 2 Pu. Through its 4 O, Cu shares edges with 3 Ba, and corners with 2 Ba and 4 Pu. Through its 6 O, Pu shares edges with 4 Ba, and corners with 2 Ba, 4 Cu and 2 Pu (Pu–O–Pu 144°).", "Any gap is under 0.05 eV, as the valence and conduction bands touch or nearly do. r²SCAN puts the filled 5f levels of plutonium too high and the empty ones too low, which can close a gap, and then makes its magnetic order unreliable.", "With spin–orbit coupling any gap is at most 0.02 eV."]}, "run_times": {"relaxation_and_ground_state": ["The learned potential PET-OMat, first guess at the structure, which DFT may not use (16 atoms): 6 s on 4 vCPUs (AMD EPYC).", "r²SCAN single point, 2 runs (16 atoms): 26 s (84 k-points, light settings) and 70 s (45 k-points, spin-polarised) on 4 vCPUs (Intel Xeon).", "r²SCAN single point, 27 runs (spin-polarised): from 29 s (16 atoms, 96 k-points, light settings) to 4.6 min (16 atoms, 384 k-points) on 16 vCPUs (Intel Xeon), summing to 51 min.", "r²SCAN relaxation, 3 runs (spin-polarised): from 2.4 min (16 atoms, 84 k-points, 6 steps) to 6.0 min (16 atoms, 180 k-points, 11 steps) on 16 vCPUs (Intel Xeon), summing to 13 min.", "r²SCAN single point with band energies, 4 runs (16 atoms, 384 k-points, spin-polarised): from 1.7 min (bands at 26 k-points) to 3.6 min (bands at 275 k-points) on 16 vCPUs (Intel Xeon), summing to 10 min.", "r²SCAN single point with density of states (16 atoms, 84 k-points, 672-point k-mesh for the density of states, spin-polarised): 77 s on 16 vCPUs (Intel Xeon).", "r²SCAN+SOC single point with density of states (16 atoms, 84 k-points, 672-point k-mesh for the density of states): 10 min on 16 vCPUs (Intel Xeon).", "r²SCAN+SOC single point with band energies (16 atoms, 84 k-points, bands at 19 k-points): 15 min on 16 vCPUs (Intel Xeon).", "Together these used 27 vCPU-hours."]}}